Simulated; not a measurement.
{"formula": "Gd3MnGaS7", "space_group": "P6_3", "property": "refractive index and optical absorption", "method": {"name": "r²SCAN by independent particles, moved to HSE06's gap, without excitons, local fields, phonons or spin–orbit coupling", "program": "dft", "known_error": "We have no test on magnets, and in our tests on 54 other crystals with direct gaps over 1.2 eV, it missed the refractive index measured below the gap by 3% on average."}, "notes": ["In a magnet one shift for all transitions is crude, and those within an ion's own shell, which colour many such crystals, are missing. r²SCAN misplaces the f levels of Gd, so the transitions from or to them are unreliable.", "The onsets share the error of HSE06's gap. In our tests on 44 magnetic insulators of 3d metals, HSE06 missed the measured gap, mostly an edge of absorption, by 0.7 eV on average, and was usually too wide.", "The remaining notes are on the crystal's structure and ground state.", "r²SCAN can choose the wrong magnetic order, or give one to a crystal that really has none."], "caution": "Some of these results are doubtful; see the notes after them.", "structure": {"cell": {"a": 9.771, "c": 6.157}, "sites": [["Gd", "6c", 0.1519, 0.3787, 0], ["Mn", "2a", 0, 0, 0.3163], ["Ga", "2b", "1/3", "2/3", 0.4237], ["S", "2b", "1/3", "2/3", 0.7886], ["S", "6c", 0.0917, 0.5718, 0.2677], ["S", "6c", 0.1022, 0.2407, 0.5816]], "relaxed_in": "r²SCAN", "starting_structure": "a calculated one from the Materials Project"}, "values": {"refractive_index_at_long_wavelengths": 2.52, "electronic_permittivity": 6.38, "refractive_index_at_589_nm": 2.67, "refractive_index_at_589_nm_by_polarisation": {"across c": 2.65, "along c": 2.71}, "birefringence_at_long_wavelengths": 0.038, "birefringence_at_589_nm": 0.056, "abbe_number": 12, "onset_of_direct_absorption_at_1_per_μm_eV": 2.87, "onset_above_band_gap_eV": 0.08, "onset_of_direct_absorption_at_10_per_μm_eV": 3.21, "direct_absorption_at_589_nm_per_μm": 0, "efficiency_of_an_ideal_solar_cell_0.5_μm_thick_by_direct_absorption_percent": 5.9}, "ground_state": {"method": "r²SCAN", "program": "dft", "energy_above_hull_meV_per_atom": 1, "magnetic_order": "antiferromagnetic"}, "notes_on_the_results": {"notes": ["Every transition is moved up by 1.09 eV, which makes the least direct gap 2.87 eV, as in HSE06. The band gap in HSE06 is 2.80 eV, and without phonons nothing is absorbed between the two.", "The transition across r²SCAN's least direct gap is weak: its Kane energy 2|p|²/m is 0.02 eV, as a mean over polarisations (0.03 across c and 0.00 along c). Several states lie at each end, and the Kane energy is summed over those at one end. The first transition at that point whose mean Kane energy is 1 eV or more lies 1.49 eV higher.", "The polarisations' onsets lie close together: their spread, from where one reaches 1 per μm to where all do, is 0.03 eV.", "Up to 10 eV, the mean ε₂, smoothed by 0.1 eV, has peaks of 2.0 at 3.3 eV and 9.3 at 6.3 eV.", "Sunlight (AM1.5G) offers 3.1 mA/cm² above the band gap of 2.80 eV, of which a film 500 nm thick on a mirror, with no reflection at its front, absorbs 2.6 by direct transitions. With only the radiative loss of a perfect absorber with that gap, a film's efficiency would be 5.9%.", "The order of its spins splits polarisations that the given structure makes alike, so the spread of the onsets is unsure, and the birefringence may owe something to that order.", "The remaining notes are on the crystal's structure and ground state.", "Without a U, the gap in r²SCAN of a compound with moments on an open d shell can be several times too narrow."]}, "run_times": {"this_property": ["HSE06 single point with band energies (48 atoms, 6 k-points, bands at 7 k-points, spin-polarised): 4.4 min on 32 vCPUs (Intel Xeon).", "r²SCAN single point with independent-particle optics (48 atoms, 48 k-points, 604 bands, k·p interpolation between the k-points, spin-polarised): 7.2 min on 32 vCPUs (Intel Xeon).", "r²SCAN single point with independent-particle optics (48 atoms, 48 k-points, 1 k-point for the optics, 242 empty bands, spin-polarised): 21 min on 16 vCPUs (AMD EPYC).", "Together these used 12 vCPU-hours."]}}